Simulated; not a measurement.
{"formula": "BaCoO3", "space_group": "P6_3/mmc", "property": "phonon spectrum", "method": {"name": "harmonic phonons by finite displacements in r²SCAN+U", "program": "Our DFT code for the forces and phonopy 4.13 for the interpolation, with our own scripts for the force constants and sums", "known_error": "In our tests of r²SCAN, 11 of 136 crystals with a measured structure had an imaginary mode, and in 7 crystals whose lowest mode was at 20i to 73i cm⁻¹, VASP's lay within 9 cm⁻¹ of it."}, "notes": ["The force constants are from frozen waves at 8 distinct wavevectors, on a superlattice that is at least 11 Å across.", "Its magnetic state has less symmetry than its space group, as has any distortion that comes with it, which can split modes, and where it makes two kinds of one named point, the softer is listed.", "The LO–TO splitting is from Born charges and ε∞ found by perturbation theory in our DFT code with PBEsol+U, on the crystal as relaxed in PBEsol+U, with a U of 3.32 eV on Co, so the longitudinal modes and the highest frequency are less sure than the rest.", "The optical frequencies at Γ are without the shift of the longitudinal modes.", "The zone's boundary is listed only where a wave doubles the cell.", "The dispersion's lines are in the reciprocal axes of the conventional cell, and run from Γ up to the wave that doubles the primitive cell. A point with * is interpolated, which is least sure for the lowest branches, and can make a real mode imaginary. At ζ = 0 the longitudinal modes have their shift for that direction. The moments make some equivalent directions unlike. Each line is only one of those, and its indices don't say which.", "A negative frequency is an imaginary one.", "The remaining notes are on the crystal's structure and ground state.", "In our tests on oxides, the gap in r²SCAN with a U missed measured ones by 0.5 eV on average, and was about as often too wide as too narrow.", "r²SCAN+U can choose the wrong magnetic order, or give one to a crystal that really has none."], "caution": "Some of these results are doubtful; see the notes after them.", "values": {"has_imaginary_modes": true, "most_imaginary_frequency_cm-1": -213, "most_imaginary_at": "M", "highest_frequency_cm-1": 682, "optical_frequencies_at_gamma_cm-1": [-201, 41, 74, 111, 118, 137, 140, 169, 267, 310, 314, 315, 353, 358, 419, 419, 422, 450, 459, 466, 480, 526, 537, 596, 629, 645, 655], "highest_longitudinal_frequency_at_gamma_cm-1": 675, "frequencies_at_zone_boundary_cm-1": {"M": [-213, 8, 49, 60, 82, 85, 98, 142, 153, 166, 199, 269, 312, 316, 334, 354, 391, 417, 425, 425, 451, 451, 459, 480, 537, 553, 613, 628, 650, 660], "L": [55, 55, 92, 92, 110, 110, 157, 157, 174, 174, 264, 264, 296, 296, 307, 307, 402, 402, 432, 432, 456, 456, 545, 545, 581, 581, 592, 592, 604, 604], "A": [70, 70, 72, 72, 82, 82, 141, 141, 164, 164, 247, 247, 276, 276, 312, 312, 400, 400, 417, 417, 441, 441, 544, 544, 572, 572, 598, 598, 637, 637]}, "dispersion_cm-1": {"(ζ, 0, 0)": {"ζ = 0": [-201, 0, 0, 0, 41, 74, 111, 118, 139, 169, 206, 267, 310, 314, 315, 353, 358, 419, 421, 422, 450, 459, 466, 481, 526, 537, 602, 645, 655, 670], "ζ = 1/4*": [-203, 14, 46, 50, 69, 85, 104, 110, 144, 186, 196, 268, 311, 323, 331, 352, 365, 417, 423, 429, 451, 458, 473, 484, 530, 538, 602, 631, 650, 679], "ζ = 1/2": [-205, 8, 51, 60, 84, 86, 99, 145, 149, 166, 200, 268, 313, 331, 344, 353, 375, 417, 424, 436, 453, 458, 475, 489, 537, 540, 600, 615, 650, 682]}, "(ζ, ζ, 0)": {"ζ = 0": [-201, 0, 0, 0, 41, 74, 111, 118, 138, 169, 205, 267, 310, 314, 315, 353, 358, 419, 420, 422, 450, 459, 466, 482, 526, 537, 616, 645, 655, 657], "ζ = 1/3*": [-213, 23, 55, 55, 77, 103, 110, 146, 153, 154, 201, 269, 313, 335, 341, 353, 378, 422, 424, 430, 453, 456, 476, 477, 535, 538, 610, 635, 648, 663], "ζ = 1/2": [-205, 8, 51, 60, 84, 86, 99, 145, 149, 166, 200, 268, 313, 331, 344, 353, 375, 417, 424, 436, 453, 458, 475, 489, 537, 540, 600, 615, 650, 682]}, "(0, 0, ζ)": {"ζ = 0": [-201, 0, 0, 0, 74, 85, 111, 118, 137, 140, 169, 267, 310, 314, 315, 353, 358, 419, 419, 431, 450, 466, 480, 526, 537, 575, 596, 629, 645, 655], "ζ = 1/4*": [-97, 23, 27, 59, 75, 105, 112, 138, 144, 174, 199, 209, 227, 302, 375, 385, 387, 390, 407, 420, 440, 440, 515, 528, 563, 584, 604, 613, 640, 643], "ζ = 1/2": [70, 70, 72, 72, 82, 82, 141, 141, 164, 164, 247, 247, 276, 276, 312, 312, 400, 400, 417, 417, 441, 441, 544, 544, 572, 572, 598, 598, 637, 637]}}, "density_of_states": {"bin_width_cm-1": 40, "percent_of_modes": [1, 9, 11, 7, 5, 4, 4, 4, 4, 7, 10, 7, 2, 8, 5, 8, 3, 0], "percent_imaginary": 1.9}, "mean_frequency_cm-1": null, "zero_point_energy_meV_per_atom": null, "vibrational_entropy_J_per_K_mol_atoms": null, "isochoric_heat_capacity_J_per_K_mol_atoms": null}, "structure": {"cell": {"a": 5.668, "c": 4.76}, "sites": [["Ba", "2c", "1/3", "2/3", 0.25], ["Co", "2a", 0, 0, 0], ["O", "6h", 0.8523, 0.7046, 0.25]], "relaxed_in": "r²SCAN+U (U = 2.3 eV on Co)", "starting_structure": "a calculated one from the Materials Project"}, "ground_state": {"method": "r²SCAN+U", "program": "our DFT code", "energy_above_hull_meV_per_atom": 0, "magnetic_order": "ferromagnetic", "kind_of_order_is_decided_in_this_method": false}, "notes_on_the_results": {"notes": ["There are imaginary modes at 5 of the 8 wavevectors that were calculated. The lowest calculated mode is 213i cm⁻¹ at M. It has 100% of its kinetic energy on O, and moves the atoms mostly along c. O moves furthest. So the crystal would distort at 0 K, unless zero-point motion prevents it. Heat can make such a structure stable, which harmonic phonons can't show.", "The sums over the modes don't count as values, since they need every mode to be real. With every imaginary mode, which is 1.9% of all, taken as a real one of the same size, the sums over the zone give a mean frequency of 333 cm⁻¹, a zero-point energy of 62.0 meV per atom, and at 298 K an entropy of 22.3 and a heat capacity of 19.5 J/(K·mol of atoms).", "The forces are those of its calculated ferromagnetic order at 0 K.", "Its d or f orbitals are ordered, and how its modes split depends on which of their states the search found.", "The remaining notes are on the crystal's structure and ground state.", "The magnetic order is undecided, since the lowest states are too close to rank with confidence.", "The gap depends on the order: in r²SCAN+U and on the same k-points, another state, with opposed spins and no net moment, has a gap that is 0.05 eV wider."]}, "run_times": {"this_property": ["Our DFT code, r²SCAN+U single point (10 atoms, 256 k-points, spin-polarised): 49 s on 4 vCPUs (AMD EPYC).", "Our DFT code, r²SCAN+U single point, 39 runs (spin-polarised): from 22 s (10 atoms, 256 k-points) to 76 s (20 atoms, 128 k-points) on 16 vCPUs (AMD EPYC), summing to 32 min.", "Our DFT code, r²SCAN+U single point, 26 runs (spin-polarised): from 59 s (20 atoms, 128 k-points) to 2.5 min (40 atoms, 64 k-points) on 16 vCPUs (AMD EPYC), summing to 49 min.", "Our DFT code, PBEsol+U single point, 5 runs (10 atoms, spin-polarised): from 7 s (48 k-points, light settings) to 27 s (384 k-points) on 4 vCPUs (AMD EPYC), summing to 60 s.", "Our DFT code, PBEsol+U search for the lowest filling of the orbitals, 2 runs (10 atoms, 3×3×3 k-mesh, spin-polarised, light settings): 9 s to 3.4 min each on 4 vCPUs.", "Our DFT code, PBEsol+U relaxation (10 atoms, 126 k-points, spin-polarised, 8 steps): 31 s on 4 vCPUs (AMD EPYC).", "Our DFT code, PBEsol+U relaxation (10 atoms, 288 k-points, spin-polarised, 2 steps): 9 s on 16 vCPUs (AMD EPYC).", "Our DFT code, PBEsol+U single point with band energies (10 atoms, 288 k-points, bands at 173 k-points, spin-polarised): 17 s on 16 vCPUs (AMD EPYC).", "Our DFT code, PBEsol+U single point with band energies (10 atoms, 288 k-points, bands at 33 k-points, spin-polarised): 37 s on 4 vCPUs (AMD EPYC).", "Our DFT code, PBEsol+U DFPT permittivity and Born charges with their ground state (10 atoms, 288 k-points, 1,152-point k-mesh for the field's response in a reduced basis, 2,304-point k-mesh for the sum of the electric susceptibility, spin-polarised): 6.2 min on 16 vCPUs (AMD EPYC).", "phonopy, phonon spectrum and thermal properties from given force constants (10 atoms): 2 s on 4 vCPUs (Intel Xeon).", "phonopy, phonon density of states from given force constants (10 atoms): 1 s on 4 vCPUs (Intel Xeon).", "phonopy, phonon dispersion from given force constants (10 atoms): 1 s on 4 vCPUs (Intel Xeon).", "Together these used 24 vCPU-hours."]}}